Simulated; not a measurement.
{"formula": "Cs3Yb(SO4)3", "space_group": "Cc", "property": "surface energy and band edges", "of": {"face": "(0 1 0)", "termination": "Cs (out of CsO), with O (out of CsO) at 0.40 Å and Cs at 1.10 Å beneath it as cut"}, "method": {"name": "r²SCAN on a slab", "program": "dft", "known_error": "Magnets with a gap are untested, and on ten faces of other crystals ionisation energies were on average 0.8 eV too low in r²SCAN and 0.4 eV off in HSE06, and up to 1.7 and 1.1 too low."}, "notes": ["The slab was started in the crystal's magnetic order, and no other was tried at the face.", "Its f electrons can settle in other orbitals than the crystal's, which isn't checked directly. In our tests that moved a metal's surface energy by about 0.1 J/m², and made an oxide's far too high.", "The band edges are the crystal's own, and leave out the face's states in the gap.", "The moments are sizes, for each element's outermost atoms, however deep those lie. Each is within a sphere whose radius is about 0.4 of its atom's shortest bond, so a change in that bond at the face changes the value by that alone.", "The cut isn't flat, but goes round some atoms.", "The slab's atoms weren't shaken in DFT, so any distortion that orders the orbitals at the face may have been missed. In our tests with a U on six faces whose ions have a choice of orbitals, shaking lowered two surface energies, by 12 and 23%.", "The slab is bare and stoichiometric. A learned potential (PET-OMat) chose its cut and starting positions, from which r²SCAN relaxed it, with its middle held. A reconstruction may have been missed.", "The remaining notes are on the crystal's structure and ground state.", "r²SCAN binds trivalent Yb too weakly, by about 0.6 eV for each Yb atom beyond its usual error, and divalent YbCl₂ by 0.4, in our tests against measurement. It also puts Yb's filled 4f levels too high, which narrows the gap of a compound of divalent Yb or closes it.", "Beside the open 4f shell of trivalent Ce, Eu or Yb, the gap in r²SCAN usually opens at the 4f levels, and was 4 to 8 times too narrow in our tests on five oxides.", "With spin–orbit coupling a gap in r²SCAN is usually too narrow, so it needn't be nearer the real one than the gap without.", "r²SCAN can choose the wrong magnetic order, or give one to a crystal that really has none."], "caution": "The crystal's structure or ground state is in some doubt; see the notes after the results.", "values": {"surface_energy_J_per_m2": 0.19, "ionisation_energy_eV": 5.75, "electron_affinity_eV": 4.79, "gap_at_face_eV": 0.81, "filled_surface_states_above_valence_top_eV": 0.16, "tensile_surface_stress_averaged_over_directions_N_per_m": 0.0, "outer_atoms_move_out_from_slab_middle_A": {"Cs": -0.25}, "moment_within_spheres_of_topmost_atoms_μB": {"Yb": 0.93}, "their_moment_within_spheres_in_the_crystal_μB": {"Yb": 0.92}}, "structure": {"cell": {"a": 11.281, "b": 16.191, "c": 9.538, "beta": 124.26}, "sites": [["Cs", "4a", 0, 0.0674, 0], ["Cs", "4a", 0.0869, 0.2364, 0.3932], ["Cs", "4a", 0.2842, 0.3047, 0.0227], ["Yb", "4a", 0.4546, 0.0006, 0.1895], ["S", "4a", 0.2173, 0.4416, 0.6044], ["S", "4a", 0.2396, 0.1023, 0.7931], ["S", "4a", 0.41, 0.1597, 0.4043], ["O", "4a", 0.083, 0.1088, 0.6927], ["O", "4a", 0.109, 0.4269, 0.4184], ["O", "4a", 0.1352, 0.4559, 0.6828], ["O", "4a", 0.2611, 0.1705, 0.2613], ["O", "4a", 0.2799, 0.0355, 0.718], ["O", "4a", 0.2921, 0.0756, 0.9696], ["O", "4a", 0.3037, 0.4857, 0.1285], ["O", "4a", 0.3049, 0.3672, 0.6784], ["O", "4a", 0.3076, 0.1801, 0.7985], ["O", "4a", 0.4143, 0.1133, 0.5432], ["O", "4a", 0.4844, 0.2386, 0.4705], ["O", "4a", 0.4895, 0.1089, 0.3509]], "relaxed_in": "r²SCAN", "starting_structure": "a calculated one from the Materials Project", "slab": {"atoms": 114, "thickness_A": 24.3, "surface_cell": {"a": 9.54, "b": 9.85, "gamma": 71.1}}}, "ground_state": {"method": "r²SCAN", "program": "dft", "energy_above_hull_meV_per_atom": 0, "magnetic_order": "antiferromagnetic", "kind_of_order_is_decided_in_this_method": false}, "notes_on_the_results": {"notes": ["A calculation of the band edges in HSE06 failed.", "The cut breaks 20.2 Cs–O (3.06 to 3.70 Å) bonds per nm², besides 2.2 Cs–O (3.75 Å) contacts, for the two new faces together.", "The values leave out spin–orbit coupling, which takes the crystal's gap from 0.96 to 0.82 eV, and can move both band edges.", "Another cut of this face gives 0.24 J/m².", "The remaining notes are on the crystal's structure and ground state.", "The crystal's relaxation began in space group R3c with 38 atoms in the primitive cell, and didn't keep that symmetry.", "The magnetic order is undecided, since the lowest states are too close to rank with confidence.", "The gap depends on the order: in r²SCAN and on the same k-points, another state, with a net moment of 1.0 μB per formula unit, has a gap that is 0.06 eV narrower.", "The ground state's band edges weren't searched for again with spin–orbit coupling, so its gap with that may be too wide."]}, "run_times": {"this_property": ["The learned potential PET-OMat, first guess at the structure, which DFT may not use (38 atoms): 12 s on 4 vCPUs (Intel Xeon).", "The learned potential PET-OMat, screening and relaxations of candidate slabs, 5 runs: from 12 s (at most 96 atoms) to 12 min (at most 200 atoms, 7 faces) on 16 vCPUs (Intel Xeon), summing to 31 min.", "r²SCAN relaxation in a fixed cell, 9 runs (spin-polarised, cell with vacuum): from 3.6 min (76 atoms, 9 k-points, 7 steps) to 17 min (114 atoms, 9 k-points, 10 steps) on 16 vCPUs, summing to 89 min.", "r²SCAN relaxation in a fixed cell (190 atoms, 6 k-points, spin-polarised, cell with vacuum, 10 steps): 19 min on 32 vCPUs (AMD EPYC).", "r²SCAN single point, 18 runs (spin-polarised): from 71 s (76 atoms, 4 k-points, cell with vacuum) to 14 min (190 atoms, 6 k-points, cell with vacuum) on 16 vCPUs (AMD EPYC), summing to 79 min.", "r²SCAN single point with band energies, 7 runs (spin-polarised): from 40 s (38 atoms, 16 k-points, bands at 1 k-point) to 25 min (190 atoms, 6 k-points, bands at 14 k-points, cell with vacuum) on 16 vCPUs (AMD EPYC), summing to 58 min.", "HSE06 single point with band energies (38 atoms, 2×2×2 k-mesh, bands at 2 k-points, spin-polarised): 33 min on 32 vCPUs (AMD EPYC).", "HSE06 single point, with its SCF unconverged, 3 runs (76 atoms, 4 k-points, spin-polarised, cell with vacuum): 15 to 29 min each on 32 vCPUs (AMD EPYC), summing to 59 min.", "HSE06 single point (76 atoms, 4 k-points, spin-polarised, cell with vacuum): 12 h on 32 vCPUs (AMD EPYC).", "Together these used 505 vCPU-hours.", "These runs were for 5 cuts of its faces together."]}}